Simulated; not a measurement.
{"formula": "SrAg2NpBr8", "space_group": "P-1", "property": "band gap", "method": {"name": "HSE06, without phonons or spin–orbit coupling", "program": "dft", "known_error": "We have no test on such magnets, and in our tests on four magnetic dioxides of actinides HSE06 missed the measured gap by 0.3 eV on average."}, "notes": ["The least direct gap is taken within one spin.", "HSE06's band edges were sought on its k-mesh, at points where the ground state's bands lie at or near their edges, and where its own levels pointed to a narrower gap. So a place that symmetry doesn't fix is usually taken from those bands, and is only rough.", "Spin–orbit coupling, which is left out, splits a partly filled f shell, and may change this gap markedly.", "Coordinates of k are in the reciprocal axes of the conventional cell.", "The remaining notes are on the crystal's structure and ground state.", "A partly filled 5f shell has several states in r²SCAN, and a calculation can end in one that is up to 0.1 eV per atom above the lowest, with another gap and another ranking of the magnetic orders.", "The ground state's moments on neptunium are the spins alone, without the orbital moments that spin–orbit coupling brings. The real moments on neptunium, and their order, may be quite different, or they may vanish.", "r²SCAN puts the filled 5f levels of neptunium too high and the empty ones too low, so the real gap may be much wider than r²SCAN's, as it was by 1.5 to 2 eV in our tests of three dioxides.", "r²SCAN+rVV10 can choose the wrong magnetic order, or give one to a crystal that really has none."], "caution": "The crystal's structure or ground state is in some doubt; see the notes after the results.", "structure": {"cell": {"a": 6.76, "b": 6.863, "c": 8.874, "alpha": 70.9, "beta": 89.62, "gamma": 78.57}, "sites": [["Ag", "2i", 0.5102, 0.2908, 0.1926], ["Sr", "1a", 0, 0, 0], ["Np", "1b", 0, 0, 0.5], ["Br", "2i", 0.0833, 0.2758, 0.2029], ["Br", "2i", 0.1296, 0.232, 0.6674], ["Br", "2i", 0.3794, 0.7601, 0.5147], ["Br", "2i", 0.4196, 0.7389, 0.0879]], "relaxed_in": "r²SCAN+rVV10", "starting_structure": "a calculated one from the Alexandria database"}, "values": {"band_gap_eV": 2.05, "gap_type": "indirect, but nearly direct", "valence_top_at": "near k = (0.46, 0.37, 0.52)", "conduction_bottom_at": "zone-boundary point k = (0.5, 0, 0)", "least_direct_gap_eV": 2.08, "least_direct_gap_at": "near k = (0.46, 0.37, 0.52)", "band_gap_with_spin_orbit_eV": null}, "ground_state": {"method": "r²SCAN+rVV10", "program": "dft", "energy_above_hull_meV_per_atom": 40, "band_gap_eV": 1.0, "band_gap_with_spin_orbit_eV": 1.06, "magnetic_order": "ferromagnetic", "kind_of_order_is_decided_in_this_method": false}, "notes_on_the_results": {"notes": ["Both edges belong to the majority spin.", "HSE06 with spin–orbit coupling isn't set up here for magnets. The change that the coupling makes in r²SCAN+rVV10 would leave a gap of 2.11 eV, but what it does to this partly filled shell there needn't hold in HSE06.", "The remaining notes are on the crystal's structure and ground state.", "The magnetic order is undecided, since the lowest states are too close to rank with confidence."]}, "run_times": {"this_property": ["HSE06 single point with band energies, 2 runs (12 atoms, 18 k-points, bands at 9 k-points, spin-polarised): 8.3 to 11 min each on 16 vCPUs (Intel Xeon).", "PBEsol+U single point, 2 runs (12 atoms, 12 k-points, spin-polarised): 28 s to 2.4 min each on 4 vCPUs (Intel Xeon).", "PBEsol+U search for the lowest filling of the orbitals (12 atoms, 12 k-points, spin-polarised, light settings): 86 s on 4 vCPUs (Intel Xeon).", "Together these used 5.4 vCPU-hours."]}}